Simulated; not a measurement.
{"formula": "MnSn2", "space_group": "I4/mcm", "property": "relaxed structure and ground state", "method": {"name": "optB88-vdW", "program": "VASP 6.6.1", "in_general": "The crystal is relaxed with density functional theory in VASP, a plane-wave PAW code, using optB88-vdW, a nonlocal van der Waals functional, with spin. DFT starts from a learned potential's guess (PET-MAD or PET-OMat) where that lies near the starting structure, and from the starting structure too where the guess goes far. A few collinear magnetic orders are tried wherever a moment survives, and the relaxation keeps the starting symmetry unless such an order lowers it. All this is at 0 K, for perfectly ordered crystals, without zero-point energy, spin–orbit coupling or a Hubbard U. VASP gives the energies, forces and stresses, and our own optimiser moves the atoms and the cell, with the stress corrected for the finite cutoff.", "caveats": ["This functional's exchange is a GGA's, which makes a magnetic insulator's gap far too narrow, or closes it. In our test rev-vdW-DF2 gave NiCl₂ 1.0 eV, where HSE06 gave 4.2."]}, "notes": ["This functional's exchange is a GGA's, which makes a magnetic insulator's gap far too narrow, or closes it. In our test rev-vdW-DF2 gave NiCl₂ 1.0 eV, where HSE06 gave 4.2."], "structure": {"cell": {"a": 6.668, "c": 5.441}, "sites": [["Mn", "4a", 0, 0, 0.25], ["Sn", "8h", 0.163, 0.663, 0]], "relaxed_in": "optB88-vdW", "starting_structure": "a measured one from the Crystallography Open Database", "before_relaxation": {"space_group": "I4/mcm", "cell": {"a": 6.644, "c": 5.421}, "sites": [["Mn", "4a", 0, 0, 0.25], ["Sn", "8h", 0.1614, 0.6614, 0]]}}, "values": {"volume_Å3_per_atom": 20.16, "density_g_per_cm3": 8.03, "formation_energy_eV_per_atom": 0.043, "band_gap_eV": 0.0, "magnetic_order": "antiferromagnetic", "net_spin_moment_μB_per_formula_unit": 0.0, "largest_atomic_spin_moment_μB": 2.69}, "measured": ["Measured at 157 K: a = 6.644 Å and c = 5.421 Å (Dong and DiSalvo, Acta Crystallographica E, 2005; COD 2207460). The relaxed volume is 1.1% larger. In the measured cell, the relaxed fractional coordinates put every atom within 0.02 Å of its measured place."], "notes_on_the_results": {"notes": ["Relaxed MnSn₂: space group I4/mcm, 6 atoms in the primitive cell, 20.16 Å³ per atom, 8.03 g/cm³", "Neighbours: Mn has 2 Mn at 2.72 Å and 8 Sn at 2.84 Å. Sn has 4 Mn at 2.84 Å and 11 Sn at 3.07 to 3.53 Å.", "Formation energy: 0.043 eV per atom, from antiferromagnetic γ-Mn (space group I4/mmm, not its usual form) and grey Sn (space group Fd-3m).", "Magnetism: antiferromagnetic, with no net moment. Spins are parallel out to 2.72 Å, and opposed in half of the Mn–Mn pairs at 4.72 Å and in 2/5 at 5.44 Å. The spins form alternating (110) layers, 4.7 Å apart. The moments within atomic spheres, whose radii are about 0.4 of each atom's shortest bond and so grow with it, are Mn ±2.69; Sn ±0.07 and 0.00 μB.", "This is the lowest state found from 16 collinear starts. On the structure relaxed from parallel spins, rougher runs with fewer k-points give the states these energies in meV per Mn, by the share of Mn–Mn pairs that are opposed: none at 2.72 Å and 1/4 at 4.70 Å, −2.2; this order (none at 2.72 Å and half at 4.70 Å), 0.0; parallel, 0; half at 2.72 Å and all at 4.70 Å, +5.0; all at 2.72 Å and all at 4.70 Å, +102. With each relaxed and with the full k-points, this state lies 8.6 meV per Mn below parallel spins. The order that is lowest in the list ends 4.4 meV per Mn above this one. The list leaves out further states, from +51 up.", "This order strains the crystal by up to 0.3%, which is averaged out in the structure above.", "Band gap (optB88-vdW): none, so it is a metal. The density of states at the Fermi level, averaged over about 0.1 eV, is 0.61 per eV per atom."]}, "run_times": {"this_calculation": ["VASP, optB88-vdW single point, 21 runs: from 30 s (6 atoms, 192 k-points, light settings) to 8.0 min (12 atoms, 256 k-points, spin-polarised) on 16 vCPUs, summing to 54 min.", "VASP, optB88-vdW single point, 5 runs (24 atoms, spin-polarised): from 7.3 min (64 k-points, light settings) to 18 min (128 k-points) on 32 vCPUs (AMD EPYC), summing to 61 min.", "The learned potential PET-OMat, finite-difference Hessian to precondition DFT's relaxation, 6 runs: from 8 s (12 atoms) to 9 s (24 atoms) on 4 vCPUs (AMD EPYC), summing to 50 s.", "VASP, optB88-vdW relaxation, 4 runs (spin-polarised): from 3.2 min (6 atoms, 192 k-points, 4 steps) to 20 min (12 atoms, 256 k-points, 3 steps) on 16 vCPUs, summing to 45 min.", "VASP, optB88-vdW relaxation, 2 runs (24 atoms, spin-polarised, 4 steps): 33 min (75 k-points) and 41 min (48 k-points) on 32 vCPUs (AMD EPYC).", "VASP, optB88-vdW single point with band energies (12 atoms, 256 k-points, bands at 109 k-points, spin-polarised): 21 min on 16 vCPUs (AMD EPYC).", "Together these used 104 vCPU-hours."]}}